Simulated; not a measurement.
{"formula": "Fr2AgGaF6", "space_group": "Fm-3m", "property": "relaxed structure and formation energy", "method": {"name": "r²SCAN", "program": "dft", "known_error": "On oxides and halides in our tests, it missed measured formation enthalpies by 0.07 eV per atom and volumes by 1% on average."}, "notes": ["A learned potential took the relaxation's first steps, and DFT finished it. No distortion of lower symmetry was looked for, except any that an order of spins or orbitals brings, so the crystal may be unstable against one.", "The values with spin–orbit coupling rest on a further run, with no atom moved. All the others leave it out.", "The hull is built from a list of measured and predicted phases of these elements, in the same method. Most of those were relaxed by a learned potential and then loosely by DFT, which in a few left the potential's cell as it was.", "Our list of phases has no other structure of this formula, so none was compared.", "Nearly all the compounds of Fr from which the hull is built are copies of like elements' compounds, so a missing competing phase is likelier than usual.", "Francium has no stable isotope, so this crystal is radioactive.", "r²SCAN puts Cu's and Ag's filled d levels too high, so such a compound's gap is typically 1 to 2 eV too narrow, and can close."], "values": {"formation_energy_eV_per_atom": -2.651, "energy_above_hull_meV_per_atom": 0, "band_gap_eV": 3.35, "gap_is_direct": true, "least_direct_gap_eV": 3.35, "density_g_per_cm3": 6.94, "volume_Å3_per_atom": 17.64, "magnetic_order": "none", "formation_energy_with_spin_orbit_eV_per_atom": -2.65, "band_gap_with_spin_orbit_eV": 3.29, "least_direct_gap_with_spin_orbit_eV": 3.29, "dimensions_of_bonding": 3, "is_polar": false, "nearest_neighbours_Å": {"Ga–F": 1.92, "Ag–F": 2.54, "Fr–F": 3.16}, "neighbours": {"Fr": "12 F at 3.16 Å [FrF₁₂ cuboctahedron]", "Ag": "6 F at 2.54 Å [AgF₆ octahedron]", "Ga": "6 F at 1.92 Å [GaF₆ octahedron]", "F": "1 Ga at 1.92 Å, 1 Ag at 2.54 Å (Ga–F–Ag 180°) and 4 Fr at 3.16 Å"}, "shortest_distances_of_other_pairs_Å": {"Fr–Ag": 3.86, "Fr–Ga": 3.86}, "lowest_mixture_of_other_formulas": [{"formula": "Fr2GaF5", "space_group": "P4/mmm", "share_of_atoms": 0.8, "formation_energy_eV_per_atom": -3.003, "structure_is_by_analogy": true}, {"formula": "AgF", "space_group": "P6_3/mmc", "share_of_atoms": 0.2, "formation_energy_eV_per_atom": -1.159, "structure_is_from": "our own calculations"}], "energy_above_that_mixture_meV_per_atom": -17}, "structure": {"cell": {"a": 8.903}, "sites": [["Fr", "8c", 0.25, 0.25, 0.25], ["Ag", "4a", 0, 0, 0], ["Ga", "4b", 0.5, 0.5, 0.5], ["F", "24e", 0.2848, 0, 0]], "relaxed_in": "r²SCAN", "before_relaxation": {"source": "a guess, made by putting other elements into another crystal's structure, with its cell estimated from like compounds, by learned potentials and a fit to DFT's volumes", "space_group": "Fm-3m", "cell": {"a": 8.92}, "sites": [["Fr", "8c", 0.25, 0.25, 0.25], ["Ag", "4a", 0, 0, 0], ["Ga", "4b", 0.5, 0.5, 0.5], ["F", "24e", 0.2826, 0, 0]]}}, "notes_on_the_results": {"notes": ["Through its 6 F, Ag shares corners with 6 Ga. Through its 6 F, Ga shares corners with 6 Ag. That count leaves out Fr.", "The formation energy is relative to bcc Fr (a calculated form, as the solid has never been made), fcc Ag, α-Ga and F₂ molecules.", "The AgF in the mixture lies 20 meV per atom below a measured form, which is in space group Fm-3m (COD 9008598).", "The relaxed crystal is itself among the listed phases, one built by analogy with a form of Cs₂AgGaF₆.", "No moments survive from a start with parallel spins.", "The band gap is direct, at Γ. The valence bands are as high at X, to within 0.01 eV."]}, "run_times": {"relaxation_and_ground_state": ["The learned potential PET-MAD, first guess at the structure, which DFT may not use (10 atoms): 14 s on 4 vCPUs (AMD EPYC).", "r²SCAN single point, 3 runs (10 atoms): from 8 s (4×4×4 k-mesh) to 21 s (4×4×4 k-mesh, spin-polarised) on 4 vCPUs (Intel Xeon), summing to 40 s.", "r²SCAN relaxation (10 atoms, 4×4×4 k-mesh, 5 steps): 31 s on 4 vCPUs (Intel Xeon).", "r²SCAN single point with band energies, 2 runs (10 atoms, 4×4×4 k-mesh): 8 s (bands at 11 k-points) and 14 s (bands at 32 k-points) on 4 vCPUs (Intel Xeon).", "r²SCAN+SOC single point with band energies (10 atoms, 4×4×4 k-mesh, bands at 7 k-points): 62 s on 4 vCPUs (Intel Xeon).", "Together these used 11 vCPU-minutes."]}}